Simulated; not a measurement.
{"formula": "InAl3Sb4", "space_group": "P-43m", "property": "point defect", "of": {"defect": "Si on Al's site"}, "method": {"name": "r²SCAN+rVV10 supercell at one k-point, searched from several starting structures in PBEsol, corrected for its size, and set against HSE06's band edges", "program": "VASP 6.6.1, with our DFT code for the band edges and the permittivity, and pydefect 0.10.1 for the correction", "known_error": "Twenty donors' levels were 0.15 eV from measured ones on average, but the seven deeper than 0.1 eV were 0.4 off and the worst 1.4; formation energies were 0.5 eV off for Schottky and Frenkel pairs, nearly all in halides, and a like calculation of neutral oxygen vacancies was 0.8 eV off."}, "notes": ["Charges from +1 to −3 were calculated, in a supercell of 48 atoms whose images lie 10.8 Å apart. There, at one mean-value k-point, away from Γ, VASP relaxed 13 defect structures with PBEsol, and then, with r²SCAN+rVV10, the best at each charge that the defect held. A relaxation stops, often at its first step in the second functional, once it is predicted to gain under 4 meV more in the first or 8 meV in the second, and that gain is counted. One that runs out of steps may have up to 50 meV left. The size correction (after Kumagai and Oba) uses a static permittivity of 12.5.", "The remaining notes are on the crystal's structure and ground state.", "Without spin–orbit coupling, a narrow gap in r²SCAN+rVV10 of a compound of Sb, Te, Hg or Tl can be too wide as well as too narrow.", "With spin–orbit coupling a gap in r²SCAN+rVV10 is usually too narrow, so it needn't be nearer the real one than the gap without."], "caution": "Some of these results are doubtful; see the notes after them.", "values": {"host_band_gap_eV": 1.51, "stable_charges": [1, -1], "further_charges_may_be_stable": true, "transition_levels": [{"charges": "+1/-1", "above_valence_band_eV": 1.42, "below_conduction_band_eV": 0.09}], "formation_energy_with_fermi_level_at_valence_band_top_eV": {"+1": 0.14, "-1": 2.98, "-2": 5.09}, "formation_energy_with_fermi_level_in_mid_gap_eV": 0.89, "growth_for_these_energies": {"favours_the_defect": "most", "chemical_potentials_from_elements_at_0_K_eV": {"Si": 0.0, "Al": -0.47}, "in_equilibrium_with": ["the phases into which the crystal would decompose, in its place", "elemental Sb", "elemental Si", "solid InAlSb₂ from Alexandria"]}}, "structure": {"cell": {"a": 6.245}, "sites": [["In", "1a", 0, 0, 0], ["Al", "3c", 0, 0.5, 0.5], ["Sb", "4e", 0.2582, 0.2582, 0.2582]], "relaxed_in": "r²SCAN+rVV10", "starting_structure": "an ordered model of a disordered alloy, made by putting other elements into a structure from the Materials Project or the Crystallography Open Database and relaxing it with the learned potential PET-OMat"}, "ground_state": {"method": "r²SCAN+rVV10", "program": "our DFT code", "energy_above_hull_meV_per_atom": 6, "magnetic_order": "none"}, "notes_on_the_results": {"notes": ["Aligned by the mean electrostatic potential, HSE06's valence-band top lies 0.18 eV below r²SCAN+rVV10's, and its conduction-band bottom 0.16 eV above r²SCAN+rVV10's, whose gap is 1.17 eV with the supercell's settings. These values leave out spin–orbit coupling, which narrows the ground state's gap by 0.21 eV. Unless it is said below, a deep level stays put while those edges move, so its depth changes by that edge's shift.", "The level (+1/−1) takes more than one electron at once, but there the charge 0 lies 0.06 eV higher by a hydrogen-like estimate, so near that a negative U isn't shown.", "At a charge of +1, it has 4 Sb at 2.63 Å, where Al had 4 Sb at 2.68 Å. At a charge of −1, it has 3 Sb at 2.63 to 2.69 Å and 2 Al at 3.07 to 3.18 Å, where Al had 4 Sb at 2.68 Å, and lies 1.7 Å off the site.", "These energies put the crystal 6 meV per atom above its competing phases of other formulas, which is within the functional's error, so it is taken as level with them, which narrows the chemical potentials' range or fixes them.", "With the Fermi level at the valence-band top, the formation energy is 7.38 eV at a charge of −3. By these runs that charge is never stable, and in a larger cell the defect may not keep it.", "At a charge of −2, where it isn't stable, the last carriers may be the band's own, which only so small a cell holds near the defect. The level (+1/−1) lies so near the conduction-band bottom that the charge −1 may not be stable. Only the nearest neighbours are listed, so longer bonds may be left out."]}, "run_times": {"this_property": ["Our DFT code, r²SCAN single point, 2 runs (8 atoms): 6 s (54 k-points) and 9 s (256 k-points) on 4 vCPUs (AMD EPYC).", "Our DFT code, r²SCAN single point with band energies, 3 runs (8 atoms): from 7 s (54 k-points, bands at 19 k-points) to 7 s (5×5×5 k-mesh, bands at 4 k-points) on 4 vCPUs (AMD EPYC), summing to 21 s.", "Our DFT code, HSE06 single point (8 atoms, 54 k-points): 21 s on 16 vCPUs (AMD EPYC).", "Our DFT code, r²SCAN DFPT Γ-point phonons, permittivity and Born charges with their ground state (8 atoms, 5×5×5 k-mesh, 7×7×7 k-mesh for the density and further k-points of its own for the field's response): 38 s on 16 vCPUs (AMD EPYC).", "pydefect, finite-size charge corrections, 14 runs: 2 s each on 4 vCPUs (AMD EPYC), summing to 28 s.", "Its runs, timed or not, include those on the perfect crystal, and any on an element, but not those behind its hull of competing phases."]}}